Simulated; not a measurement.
{"formula": "K3CdNi2F9", "space_group": "P-3m1", "property": "magnetic ground state among collinear orders", "method": {"name": "r²SCAN+U (U = 2.4 eV on Ni)", "program": "dft", "known_error": "On oxides and halides with a U in our tests, it told rightly whether a magnet has a net moment or is an antiferromagnet in 158 of 184, missed measured ordered moments by 0.3 μB on average, and gave an order to 10 of 11 that really have none. Its competing phases and elements may have used any of our builds. Put on one zero, their energies agreed within 0.13 meV per atom in nine of ten, but about one magnetic run in fifty ended in another state."}, "notes": ["The moments are spins alone, and a site's is that within a sphere whose radius is about 0.4 of its atom's shortest bond.", "In our tests on five chlorides and bromides, the gap in r²SCAN with a U was up to 1.5 eV too narrow. We have tested no fluoride, whose gap may be several eV too narrow."], "caution": "Some of these results are doubtful; see the notes after them.", "values": {"magnetic_order": "antiferromagnetic", "kind_of_order_is_decided_in_this_method": true, "net_moment_μB_per_formula_unit": 0.0, "site_moments_μB": {"Ni": [1.74, -1.74]}, "list_of_orders": [{"order": "the ground state's order (spins opposed in all of the Ni–Ni pairs at 4.05 Å and all at 5.98 Å)", "energy_meV_per_magnetic_atom": -34}, {"order": "spins opposed in all of the Ni–Ni pairs at 4.05 Å and none at 5.98 Å", "energy_meV_per_magnetic_atom": -33}, {"order": "spins opposed in 2/3 of the Ni–Ni pairs at 4.05 Å and 2/3 at 5.98 Å", "energy_meV_per_magnetic_atom": -24}, {"order": "spins opposed in 2/3 of the Ni–Ni pairs at 4.05 Å and 1/3 at 5.98 Å", "energy_meV_per_magnetic_atom": -24}, {"order": "parallel spins", "energy_meV_per_magnetic_atom": 0}]}, "structure": {"cell": {"a": 5.828, "c": 7.197}, "sites": [["K", "1a", 0, 0, 0], ["K", "2d", "1/3", "2/3", 0.3237], ["Cd", "1b", 0, 0, 0.5], ["Ni", "2d", "1/3", "2/3", 0.8436], ["F", "3e", 0.5, 0, 0], ["F", "6i", 0.1742, 0.8258, 0.6811]], "relaxed_in": "r²SCAN+U (U = 2.4 eV on Ni)", "starting_structure": "a calculated one from the Alexandria database"}, "ground_state": {"method": "r²SCAN+U", "program": "dft", "energy_above_hull_meV_per_atom": 11}, "notes_on_the_results": {"notes": ["By their coarse meshes of k-points, the list's energies can be several meV off.", "Spins are opposed in all of the Ni–Ni pairs at 4.05 Å and in none at 5.83 Å. The spins form alternating (001) layers, 2.2 to 4.9 Å apart. The pairs that F bridges at over 140° are Ni–F–Ni at 4.05 Å (180°), all opposed.", "This is the lowest state found from nine collinear starts. The list's distances and energies, per Ni, are from rougher runs with fewer k-points, on the structure relaxed from parallel spins. With the full k-points, and relaxed only where that promised a gain, this state lies 34 meV per Ni below parallel spins. Relaxing this order promised next to no gain, so its structure is the one to which the parallel start relaxed. The list leaves out further states, from −13.3 up."]}}